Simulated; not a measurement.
{"formula": "K3SiF7", "space_group": "P4/mbm", "property": "Seebeck coefficient against doping and temperature", "of": {"carriers": "holes"}, "method": {"name": "Boltzmann equation at a constant relaxation time, on HSE06's bands with spin–orbit coupling, as our own script fitted them to its levels and r²SCAN's", "program": "The DFT code and BoltzTraP2 26.3.1", "known_error": "In our only tests with gaps over 1 eV in r²SCAN, on three oxides and TiCoSb, whose gaps reach 2.2 eV, it fell short of all 14 measured coefficients, typically by a third."}, "notes": ["BoltzTraP2 interpolated the bands from 41 k-points that symmetry leaves distinct, and misses further points near the edges by about 1 meV.", "Each mass is that of one parabolic band with as many holes and the same conductivity or Seebeck coefficient.", "The values without an axis are for grains of all orientations side by side.", "While one sign of carrier conducts, the coefficient depends on how the relaxation time changes with energy, and not on its length. The second set of values has scattering in proportion to the density of states, which in doped crystals missed measurements by more, nearly always falling short, and sometimes had the wrong sign.", "Doping only moves the Fermi level in the static crystal's bands, which is crude at 10²¹ per cm³. Phonon drag and polarons are left out, and whether the crystal can be so doped or so heated isn't calculated.", "The remaining notes are on the crystal's structure and ground state.", "The gap of a halide in r²SCAN is typically 25 to 35% too narrow, by our tests."], "caution": "Some of these results are doubtful; see the notes after them.", "structure": {"cell": {"a": 7.623, "c": 5.521}, "sites": [["K", "2a", 0, 0, 0], ["K", "4h", 0.1919, 0.6919, 0.5], ["Si", "2d", 0, 0.5, 0], ["F", "2b", 0, 0, 0.5], ["F", "4g", 0.1567, 0.6567, 0], ["F", "8k", 0.3899, 0.8899, 0.2191]], "relaxed_in": "r²SCAN", "starting_structure": "a calculated one from the Materials Project"}, "values": {"net_doping_per_cm3": [1e+18, 1e+19, 1e+20, 1e+21], "seebeck_coefficient_microvolt_per_K": {"300 K": [854, 656, 458, 258], "600 K": [883, 685, 486, 286], "900 K": [896, 697, 499, 299]}, "seebeck_coefficient_with_scattering_by_density_of_states_microvolt_per_K": {"300 K": [843, 645, 447, 254], "600 K": [892, 693, 495, 296], "900 K": [904, 706, 507, 307]}, "seebeck_coefficient_by_axis_microvolt_per_K": {"a": {"300 K": [836, 638, 439, 239], "600 K": [862, 663, 465, 264], "900 K": [876, 678, 479, 279]}, "c": {"300 K": [902, 704, 505, 304], "600 K": [918, 720, 521, 320], "900 K": [920, 722, 523, 323]}}, "conductivity_over_relaxation_time_1e18_per_ohm_m_s": {"300 K": [0.0025, 0.025, 0.24, 2.4], "600 K": [0.0018, 0.018, 0.18, 1.8], "900 K": [0.0015, 0.015, 0.14, 1.4]}, "conductivity_over_relaxation_time_by_axis_1e18_per_ohm_m_s": {"a": {"300 K": [0.0027, 0.027, 0.27, 2.6], "600 K": [0.0017, 0.017, 0.17, 1.6], "900 K": [0.0012, 0.012, 0.12, 1.2]}, "c": {"300 K": [0.002, 0.02, 0.2, 2.1], "600 K": [0.0021, 0.021, 0.21, 2.1], "900 K": [0.0019, 0.019, 0.19, 1.9]}}, "fermi_level_below_the_valence_band_top_eV": {"300 K": [-0.2, -0.14, -0.08, -0.02], "600 K": [-0.45, -0.33, -0.21, -0.09], "900 K": [-0.7, -0.53, -0.35, -0.16]}, "conductivity_mass_in_electron_masses": {"300 K": [12, 12, 12, 12], "600 K": [15, 15, 15, 16], "900 K": [19, 19, 19, 20]}, "seebeck_mass_in_electron_masses": {"300 K": [16, 16, 16, 16], "600 K": [10, 10, 10, 9.8], "900 K": [7.5, 7.5, 7.5, 7.2]}, "highest_power_factor_over_relaxation_time_1e10_W_per_m_K2_s": {"300 K": 16, "600 K": 15, "900 K": 13}, "doping_at_that_power_factor_per_cm3": {"300 K": 1e+21, "600 K": 1e+21, "900 K": 1e+21}, "seebeck_coefficient_at_that_power_factor_microvolt_per_K": {"300 K": 258, "600 K": 286, "900 K": 299}, "gap_of_these_bands_eV": 8.41}, "ground_state": {"method": "r²SCAN", "program": "dft", "energy_above_hull_meV_per_atom": 0, "magnetic_order": "none"}, "notes_on_the_results": {"notes": ["The holes are so heavy that they may hop rather than move in bands, which the calculation assumes.", "The bands are r²SCAN's, corrected by a fit to HSE06's own levels at 36 k-points. Near the edges the fit misses a point that is left out of it by about 1 meV, on average.", "The bands have a gap of 8.41 eV, against a gap of 7.14 eV in r²SCAN with spin–orbit coupling.", "Within 0.3 eV of their top, the valence bands have maxima at Γ (one valley, shared by 2 bands), at M (one valley, 0.02 eV lower), at Γ (one valley, 0.04 eV lower), at M (one valley, 0.05 eV lower) and further off at other points. Valleys with a barrier of under 15 meV between them count as one.", "The highest power factor is sought among the dopings of 10¹⁷ to 10²¹ per cm³ that give the coefficient the carriers' own sign, and leave the Fermi level within 0.5 eV of the gap. At 300, 600 and 900 K it is still rising at one of those limits."]}, "run_times": {"this_property": ["r²SCAN+SOC single point with band energies, 4 runs (22 atoms, 36 k-points): from 18 s (bands at 4 k-points) to 48 s (bands at 45 k-points) on 16 vCPUs (Intel Xeon), summing to 1.9 min.", "Gaussian-process model of a hybrid's correction to the bands, 3 runs: 1 s each on 4 vCPUs (AMD EPYC), summing to 3 s.", "HSE06+SOC single point with band energies, 5 runs (22 atoms, 3×3×3 k-mesh, bands at 6 k-points, light settings): 72 s to 2.3 min each on 32 vCPUs (Intel Xeon), summing to 9.4 min.", "BoltzTraP2, band interpolation and Boltzmann transport (22 atoms, 7 bands, 41 irreducible k-points): 2 s on 4 vCPUs (AMD EPYC).", "BoltzTraP2, band interpolation and search for valleys (22 atoms, 7 bands, 41 irreducible k-points): 1 s on 4 vCPUs (AMD EPYC).", "Together these used 5.6 vCPU-hours."]}}